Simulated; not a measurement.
{"formula": "Ti6FeRh", "space_group": "I4/mmm", "property": "plasma frequency and Fermi velocity", "method": {"name": "r²SCAN", "program": "The DFT code and BoltzTraP2 26.3.1", "known_error": "In our tests on 28 metals, its plasma frequencies missed the measured ones by 13% in the median and were mostly too high, most of all in the magnets Fe and FeSn, at 1.7 and 2.6 times the measured."}, "notes": ["BoltzTraP2 interpolated the bands from 2616 irreducible k-points. The sums over the Fermi surface are at 300 K, without spin–orbit coupling. The plasma frequency is Drude's, unscreened. All electrons are taken to have one mean free path λ, which isn't calculated. Correlations that make electrons heavier are left out.", "These are the figures of the magnetic order that is given, and can change much with that order.", "The remaining notes are on the crystal's structure and ground state.", "r²SCAN puts the magnetic metals Cr, Fe and Co too low in energy beside many of their compounds, so one that has been made can seem unstable, most of all where that element is among its competing phases.", "r²SCAN can give a metal moments that are too large, or that the real one lacks, and can choose the wrong order."], "values": {"plasma_frequency_eV": 3.69, "rms_fermi_velocity_1e5_m_per_s": 2.61, "resistivity_times_mean_free_path_1e-16_ohm_m2": 10.2, "lowest_plasma_frequency_eV": 2.84, "highest_plasma_frequency_eV": 4.05, "resistivity_times_mean_free_path_along_best_axis_1e-16_ohm_m2": 8.59, "resistivity_times_mean_free_path_along_worst_axis_1e-16_ohm_m2": 16.4, "spin_polarisation_of_current_percent": 6}, "structure": {"cell": {"a": 4.319, "c": 13.376}, "sites": [["Ti", "4e", 0, 0, 0.2475], ["Ti", "8g", 0, 0.5, 0.1125], ["Fe", "2a", 0, 0, 0], ["Rh", "2b", 0, 0, 0.5]], "relaxed_in": "r²SCAN", "starting_structure": "a calculated one from the Alexandria database"}, "ground_state": {"method": "r²SCAN", "program": "dft", "energy_above_hull_meV_per_atom": 68, "magnetic_order": "ferrimagnetic"}, "notes_on_the_results": {"notes": ["The plasma frequency is 4.05 eV in the ab plane and 2.84 along c, with a root mean square of 3.69.", "The resistivity times λ is 8.59 × 10⁻¹⁶ Ω m² in the ab plane and 16.4 along c, with a harmonic mean of 10.2.", "The mean plasma frequency is 2.68 eV for the majority spin and 2.53 eV for the minority spin, which add in squares. In these sums the two spins have 0.61 and 0.58 states per eV and atom, with root-mean-square velocities of 2.66 and 2.56 × 10⁵ m/s. With one relaxation time, the current's spin polarisation is 6%, in favour of the majority spin."]}, "run_times": {"this_property": ["r²SCAN single point with band energies, 13 runs (8 atoms, 1,024 k-points, spin-polarised): from 18 s (bands at 65 k-points) to 33 s (bands at 654 k-points) on 16 vCPUs (AMD EPYC), summing to 5.5 min.", "BoltzTraP2, band interpolation and Boltzmann transport, 5 runs (8 atoms, 18 bands): from 6 s (387 irreducible k-points) to 66 s (2,616 irreducible k-points) on 4 vCPUs (Intel Xeon), summing to 98 s.", "Together these used 95 vCPU-minutes."]}}